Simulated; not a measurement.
{"formula": "LaGaO3", "space_group": "Pnma", "property": "point defect", "of": {"defect": "Mg on La's site"}, "method": {"name": "DD-RSH-CAM supercell at one k-point, with the atoms held where r²SCAN left them after a search in PBEsol, and corrected for its size", "program": "VASP 6.6.1, with our DFT code for the band gap and the permittivities, and pydefect 0.10.1 for the correction", "known_error": "Four deep acceptors' levels were 0.4 to 1.2 eV deeper than measured."}, "notes": ["Charges from +3 to −1 were calculated, in a supercell of 80 atoms whose images lie 11.0 Å apart. There, at one mean-value k-point, away from Γ, VASP relaxed 13 defect structures with PBEsol, and then, with r²SCAN, the best at each charge that the defect held. A relaxation stops, often at its first step in the second functional, once it is predicted to gain under 4 meV more in the first or 8 meV in the second, and that gain is counted. One that runs out of steps may have up to 50 meV left. The size correction (after Kumagai and Oba) uses a static permittivity of 25 to 31 by axis.", "In our tests on nine oxides of Zn, Cd or main-group metals, DD-RSH-CAM's gap was always wider than the measured one, by 0.7 eV on average. So this gap may be too wide, and levels may lie nearer one edge or both than is given.", "The remaining notes are on the crystal's structure and ground state.", "The gap in r²SCAN is typically 20 to 30% too narrow, by our tests."], "caution": "Some of these results are doubtful; see the notes after them.", "structure": {"cell": {"a": 5.501, "b": 7.782, "c": 5.523}, "sites": [["La", "4c", 0.0203, 0.25, 0.4947], ["Ga", "4a", 0, 0, 0], ["O", "4c", -0.0086, 0.25, 0.9307], ["O", "8d", 0.2262, 0.5371, 0.7267]], "relaxed_in": "r²SCAN", "starting_structure": "a measured one from the Crystallography Open Database"}, "values": {"host_band_gap_eV": 6.47, "stable_charges": [1, -1], "transition_levels": [{"charges": "+1/-1", "above_valence_band_eV": 1.67, "below_conduction_band_eV": 4.8}]}, "ground_state": {"method": "r²SCAN", "program": "our DFT code", "energy_above_hull_meV_per_atom": 0, "magnetic_order": "none"}, "notes_on_the_results": {"notes": ["VASP then ran DD-RSH-CAM on three of the defect's structures and on the perfect cell, with the atoms held. Those are the states that were stable in r²SCAN or might become so, and the hybrid hasn't tested any other charge. The valence-band top is the perfect cell's highest level, moved by r²SCAN's step from its k-point to the true top, and the gap of 6.5 eV is DD-RSH-CAM's by our DFT code. DD-RSH-CAM's share of exact exchange falls from 100% at short range to 22% at long range, which is the inverse of the crystal's electronic permittivity, and is half way between at 0.3 Å.", "As the Fermi level rises through the gap, the defect's charge goes from +1 to −1. (+1/−1) lies 1.67 eV above the valence-band top and 4.80 eV below the conduction-band bottom. It takes more than one electron at once (negative U), and there the charge 0 lies 0.49 eV higher.", "Counting from the valence-band top, the study from r²SCAN's energies, in HSE06's gap of 5.4 eV, has (+1/−1) at 0.86 eV. That puts (+1/−1) 4.56 eV below HSE06's conduction-band bottom.", "At a charge of −1, it has 7 O at 2.08 to 2.95 Å, where La had 9 O at 2.41 to 2.94 Å (of which 2 O are now 2.97 Å away). At a charge of +1, it has 7 O at 2.10 to 2.89 Å, where La had 9 O at 2.41 to 2.94 Å (of which 3 O are now 3.03 to 3.25 Å away), and lies 0.6 Å off the site, and one O atom has moved 1.3 Å off its site.", "At a charge of +1, DD-RSH-CAM leaves a force of 1.2 eV/Å, net of any in the perfect cell, on an atom, so that state might gain up to some tenths of an eV by relaxing.", "Places off the site weren't searched at a charge of −1, and so small an ion may lie lower at one. This Mg has no valence electron left to give once the defect's charge is −1, so at +1 the further holes are on the host's atoms, some of which may have formed a new bond. Only the nearest neighbours are listed, so longer bonds may be left out."]}, "run_times": {"this_property": ["Our DFT code, r²SCAN DFPT permittivity and Born charges with their ground state (20 atoms, 36 k-points, further k-points of its own for the field's response): 10 s on 16 vCPUs (AMD EPYC).", "Our DFT code, RPA@r²SCAN dielectric matrix at one q-point with its ground state (20 atoms, 2 k-points, 986 empty bands, 150 eV screening cutoff): 18 s on 16 vCPUs (AMD EPYC).", "Our DFT code, DD-RSH-CAM single point (20 atoms, 24 k-points): 72 s on 16 vCPUs (Intel Xeon).", "Our DFT code, DD-RSH-CAM's screened stand-in single point with band energies (20 atoms, 24 k-points, bands at 4 k-points): 4.3 min on 16 vCPUs (AMD EPYC).", "Our DFT code, r²SCAN single point (20 atoms, 36 k-points): 8 s on 4 vCPUs (AMD EPYC).", "Our DFT code, HSE06 single point with band energies (20 atoms, 24 k-points, bands at 4 k-points): 86 s on 16 vCPUs (AMD EPYC).", "Our DFT code, r²SCAN single point with band energies (20 atoms, 72 k-points, bands at 4 k-points): 15 s on 4 vCPUs (AMD EPYC).", "Our DFT code, r²SCAN DFPT Γ-point phonons, permittivity and Born charges with their ground state (20 atoms, 36 k-points, further k-points of its own for the field's response): 46 s on 16 vCPUs (AMD EPYC).", "pydefect, finite-size charge corrections, 24 runs: 2 to 3 s each on 4 vCPUs, summing to 51 s.", "Its runs, timed or not, include those on the perfect crystal, and the semilocal search for the defect's structures."]}}